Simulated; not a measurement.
{"what": "The passage of one Mg atom through monolayer 1H-WSe₂ with a vacancy of one W and three of its Se neighbours (cut from the upper face).", "series": ["Metals through monolayer 1H-WSe₂ with a vacancy of one W and three of its Se neighbours (cut from the upper face) (the metal changes)", "Mg through openings in monolayer 1H-WSe₂ (the opening changes)"], "method": "Plane-wave PAW DFT in our DFT code, with a smooth cutoff about 450 eV, Gaussian smearing of 0.01 eV, a dipole correction and a search for lower electronic states at each minimum and top. Structures, and every value that names no other method, are from r²SCAN+rVV10 on Γ alone, at its own lattice constant. The values of HSE06+rVV10, rev-vdW-DF2, RPBE are single points at those structures, and not their own minima or saddles. HSE06's rVV10 has our DFT code's own fitted damping. RPBE has no dispersion. Each value under energies includes the change that r²SCAN+rVV10 gave on a Γ-centred 3×3 k-mesh. The periodic cell is neutral, with one guest, and the sheet free-standing, with no substrate, metal film or field. Energies are static, with no zero-point or thermal terms, and with collinear spin and no spin–orbit coupling.", "search": "The learned potential PET-MAD-S 1.6 proposed the structures: it dropped the atom on up to ten spots of each face (or of one, where they're alike) and put it at 16 random places in the sheet, all within 2.5 Å of the defect's middle. The minima and tops given here were then relaxed in r²SCAN+rVV10, with every atom free and the cell fixed, the tops by a climbing elastic band. The atom was also dropped into the widest channel, and straight over the potential's best landing, in r²SCAN+rVV10 itself. The path is the lowest over all those hops, which may be joined through copies by symmetry. Hops that looked far lower than the highest weren't climbed. No path was tried on which the atom stays behind in place of one of the sheet's, so a lower route may exist.", "lab_check": "The barriers are unchecked, as we found no measured one for a metal's passage through a known opening. Against related measurements, mostly on supported sheets or bulk crystals, r²SCAN+rVV10 missed two of our marks. Taking a top under the free atom's energy plus 0.3 eV as passable, it gave 4 of 5 reported outcomes (3 of them inferred with DFT's help), but not the only one that was blocked, Au at bilayer silica. For K on graphene it gave a binding 46% (0.46 eV) stronger, and a height just over 7% lower, than those on graphite, against marks of 25% and 7%. It met our marks on 6 bond lengths in graphene's holes (1.2% off on average; 4 are EXAFS fits of N-doped carbon powders) and on adatoms' sites and magnetism (5 of 6 right, but not Co's site).", "known_errors": "The search can miss a lower path or minimum. A second one, with other random starts and twice the effort, moved 5 of 58 random cases' barriers by over 0.1 eV: one down by 0.4 eV (53%), and four up by 8 to 14%. Another learned potential led DFT to a barrier over 0.1 eV lower in 2 of 27 (by 4 to 5%), and to such a deeper minimum in 1 of 28 (by 7% of its binding). Cells about twice as large moved 10 barriers by 0.05 eV on average (1.5% of their mean, but 45% of the smallest), and their binding energies by up to 7%, though the cases that depend most on the k-mesh weren't among them. In 4 cases VASP, on the same structures, differed by up to 0.02 eV in the barrier (at most 8%) and up to 0.13 eV in the binding energy (29% of that one).", "definitions": "A minimum counts if the guest has pulled none of the sheet's atoms from its place and lies within 3.3 Å of the defect's axis, or else only where no other was found. A landing is the lowest such one that an atom dropped from that side relaxed into, which can lie within the sheet, or at which the proposed paths stopped at over 2.2 Å from the middle on that side, if the way from there has the same top. A barrier is the path's top over that landing, so it leaves out the energy to get away again afterwards. The binding energy is the free atom's and the empty sheet's, less that of the deepest minimum that counts, which needn't lie on the path. A height is over the sheet's middle plane, as that lies about the atom. The solid metal is hcp Mg.", "empty_sheet": {"cell": "W26Se51", "unstrained_lattice_constant_A": 3.299, "faces_are_alike": false, "widest_straight_channel_radius_to_the_nuclei_A": 1.76, "cell_moment_muB": {"r²SCAN+rVV10": 0.0, "HSE06+rVV10": 0.0, "rev-vdW-DF2": 0.0, "RPBE": 0.0}, "highest_filled_and_lowest_empty_level_from_the_upper_vacuum_eV": {"r²SCAN+rVV10": [-5.17, -4.31], "HSE06+rVV10": [-5.39, -4.2]}, "about": "This is the lowest form that was found from starts near the plain cut. One whose atoms have hopped to other sites could be lower.", "largest_move_as_the_opening_relaxed_A": 2.64, "rebuilt": "Its lowest form that was found, which is used here, has moved one Se from a height of -1.7 to 0.9 Å."}, "free_atom_moment_muB": {"r²SCAN+rVV10": 0.0, "HSE06+rVV10": 0.0, "rev-vdW-DF2": 0.0, "RPBE": 0.0}, "outcome": "In r²SCAN+rVV10 the opening holds the atom 2.4 eV more tightly than the perfect sheet does, so getting away costs more than passing.", "energies": {"barrier_from_above_eV": {"r²SCAN+rVV10": 0.38, "HSE06+rVV10": 0.4, "rev-vdW-DF2": 0.4, "RPBE": 0.38}, "barrier_from_below_eV": {"r²SCAN+rVV10": 0.06, "HSE06+rVV10": 0.08, "rev-vdW-DF2": 0.05, "RPBE": 0.02}, "binding_energy_eV": {"r²SCAN+rVV10": 2.67, "HSE06+rVV10": 2.66, "rev-vdW-DF2": 2.26, "RPBE": 2.02}, "top_over_the_free_atom_eV": {"r²SCAN+rVV10": -2.29, "HSE06+rVV10": -2.26, "rev-vdW-DF2": -1.86, "RPBE": -1.64}, "deepest_minimum_over_the_solid_metal_eV": {"r²SCAN+rVV10": -0.86}, "top_over_the_solid_metal_eV": {"r²SCAN+rVV10": -0.48}, "deepest_minimum_over_an_adatom_on_the_perfect_sheet_eV": {"r²SCAN+rVV10": -2.41, "HSE06+rVV10": -2.36, "rev-vdW-DF2": -2.01, "RPBE": -2.08}, "top_over_an_adatom_on_the_perfect_sheet_eV": {"r²SCAN+rVV10": -2.03, "HSE06+rVV10": -1.96, "rev-vdW-DF2": -1.61, "RPBE": -1.7}}, "agreement": {"barrier_from_above": "The 4 functionals span 0.02 eV (5% of r²SCAN+rVV10's value), and agree on the sign.", "binding_energy": "The 4 functionals span 0.65 eV (24% of r²SCAN+rVV10's value), and agree on the sign.", "top_over_the_free_atom": "The 4 functionals span 0.65 eV (28% of r²SCAN+rVV10's value), and agree on the sign."}, "rates": {"about": "log₁₀ of the passages a second of an atom at the upper landing, by Arrhenius's law with an assumed, and not calculated, attempt frequency of 10¹³ per second. It leaves out getting away on the far side, and the atom's leaving by easier ways.", "at_100_C": {"r²SCAN+rVV10": 7.9, "HSE06+rVV10": 7.6, "rev-vdW-DF2": 7.6, "RPBE": 7.9, "spread_in_decades": 0.3}, "at_400_C": {"r²SCAN+rVV10": 10.2, "HSE06+rVV10": 10.0, "rev-vdW-DF2": 10.0, "RPBE": 10.2, "spread_in_decades": 0.1}}, "landing_from_above": {"height_A": 0.48, "nearest_neighbours_A": {"Se": [2.51, 2.68, 2.68], "W": [2.89, 2.89]}, "guest_hirshfeld_moment_muB": 0.0, "guest_bader_charge_e": 1.58, "largest_move_of_a_sheet_atom_A": 0.73, "cell_moment_muB": {"r²SCAN+rVV10": 0.0, "HSE06+rVV10": 0.0, "rev-vdW-DF2": 0.0, "RPBE": 0.0}, "highest_filled_and_lowest_empty_level_from_the_upper_vacuum_eV": {"r²SCAN+rVV10": [-5.19, -4.62], "HSE06+rVV10": [-5.41, -4.52]}}, "landing_from_below": {"height_A": -1.17, "nearest_neighbours_A": {"Se": [2.5, 2.5, 2.59], "W": [2.87, 2.87]}, "guest_hirshfeld_moment_muB": 0.0, "guest_bader_charge_e": 1.58, "largest_move_of_a_sheet_atom_A": 0.58, "cell_moment_muB": {"r²SCAN+rVV10": 0.0, "HSE06+rVV10": 0.0, "rev-vdW-DF2": 0.0, "RPBE": 0.0}, "highest_filled_and_lowest_empty_level_from_the_upper_vacuum_eV": {"r²SCAN+rVV10": [-5.09, -4.69], "HSE06+rVV10": [-5.35, -4.56]}}, "top_of_the_path": {"height_A": -0.4, "nearest_neighbours_A": {"Se": [2.46, 2.5, 2.5], "W": [3.07, 3.07]}, "guest_hirshfeld_moment_muB": 0.02, "guest_bader_charge_e": 1.6, "largest_move_of_a_sheet_atom_A": 0.86, "cell_moment_muB": {"r²SCAN+rVV10": 0.0, "HSE06+rVV10": 0.0, "rev-vdW-DF2": 0.0, "RPBE": 0.0}, "highest_filled_and_lowest_empty_level_from_the_upper_vacuum_eV": {"r²SCAN+rVV10": [-5.17, -4.78], "HSE06+rVV10": [-5.39, -4.67]}, "energy_of_bending_the_sheet_alone_eV": 1.18}, "path": {"about": "From above to below, in r²SCAN+rVV10, without the finer mesh. Energies count from the landing from above, and the images' include the smearing's entropy.", "steps": [{"minimum_eV": 0.0, "height_A": 0.48, "nearest_neighbours_A": {"Se": [2.51, 2.68, 2.68], "W": [2.89, 2.89]}}, {"hop": "climbed", "top_eV": 0.4, "images_height_A": [0.48, 0.07, -0.4, -0.77, -1.17], "images_eV": [0.0, 0.16, 0.4, 0.38, 0.35], "images_cell_moment_muB": [0.0, 0.0, 0.0, 0.0, 0.0]}, {"minimum_eV": 0.35, "height_A": -1.17, "nearest_neighbours_A": {"Se": [2.5, 2.5, 2.59], "W": [2.87, 2.87]}}], "crosses_this_far_from_the_axis_A": 0.3}, "structures": {"about": "Cartesian positions in Å, from r²SCAN+rVV10, of the guest and of 24 of the sheet's atoms about its way.", "cell": [[14.846, 8.572, 0.0], [-14.846, 8.572, 0.0], [0.0, 0.0, 17.0]], "empty": ["W 3.30 0.01 -0.01", "Se 4.90 -0.91 1.67", "Se 4.91 -0.97 -1.68", "Se -3.05 1.76 1.53", "Se -3.29 1.90 -1.81", "Se 1.18 -0.68 0.91", "W -1.62 2.91 -0.21", "Se 0.07 1.68 -1.38", "Se -1.61 4.69 1.58", "W 1.68 2.93 -0.11", "Se 3.20 1.92 1.63", "Se 3.30 1.84 -1.72", "Se 1.62 4.75 1.62", "Se 1.69 4.78 -1.76", "W -1.69 -2.92 -0.11", "Se -0.06 -3.73 1.63", "Se 0.05 -3.77 -1.72", "W 1.64 -2.86 -0.01", "Se 3.24 -3.79 1.67", "Se 3.29 -3.77 -1.68", "Se -3.30 -3.78 1.62", "Se -4.87 -0.95 1.58", "W -3.34 -0.05 -0.21", "Se -1.42 -0.90 -1.38"], "landing_from_above": ["Mg -0.50 0.28 0.51", "W 3.31 -0.10 0.05", "Se 4.95 -0.93 1.71", "Se 4.90 -1.00 -1.67", "Se -3.12 1.80 1.56", "Se -3.29 1.90 -1.78", "Se 1.48 -0.85 1.56", "W -1.60 2.87 -0.17", "Se 0.08 1.74 -1.66", "Se -1.60 4.69 1.58", "W 1.56 2.91 -0.15", "Se 3.15 1.92 1.59", "Se 3.26 1.77 -1.67", "Se 1.58 4.73 1.60", "Se 1.67 4.78 -1.77", "W -1.74 -2.81 -0.15", "Se -0.09 -3.69 1.59", "Se 0.10 -3.71 -1.67", "W 1.75 -2.82 0.05", "Se 3.28 -3.82 1.71", "Se 3.31 -3.74 -1.67", "Se -3.30 -3.73 1.60", "Se -4.86 -0.96 1.58", "W -3.29 -0.05 -0.17", "Se -1.47 -0.94 -1.66"], "landing_from_below": ["Mg 0.66 -0.38 -1.01", "W 3.31 -0.09 0.03", "Se 4.93 -0.93 1.73", "Se 4.92 -1.01 -1.65", "Se -3.05 1.76 1.50", "Se -3.33 1.93 -1.83", "Se 1.35 -0.78 1.46", "W -1.64 2.90 -0.24", "Se 0.03 1.92 -1.77", "Se -1.60 4.67 1.55", "W 1.62 2.91 -0.18", "Se 3.16 1.92 1.59", "Se 3.29 1.78 -1.70", "Se 1.60 4.71 1.58", "Se 1.70 4.81 -1.78", "W -1.71 -2.86 -0.18", "Se -0.08 -3.69 1.59", "Se 0.11 -3.74 -1.70", "W 1.73 -2.83 0.03", "Se 3.27 -3.80 1.73", "Se 3.33 -3.76 -1.65", "Se -3.28 -3.74 1.58", "Se -4.85 -0.95 1.55", "W -3.33 -0.03 -0.24", "Se -1.65 -0.98 -1.76"], "top_of_the_path": ["Mg 0.24 -0.14 -0.30", "W 3.28 -0.10 0.07", "Se 4.94 -0.93 1.73", "Se 4.88 -1.00 -1.64", "Se -3.06 1.77 1.50", "Se -3.32 1.91 -1.83", "Se 1.48 -0.86 1.70", "W -1.62 2.89 -0.24", "Se 0.06 1.90 -1.75", "Se -1.59 4.67 1.55", "W 1.62 2.94 -0.17", "Se 3.16 1.93 1.60", "Se 3.29 1.76 -1.68", "Se 1.60 4.73 1.58", "Se 1.70 4.81 -1.79", "W -1.73 -2.87 -0.17", "Se -0.09 -3.70 1.60", "Se 0.12 -3.73 -1.68", "W 1.73 -2.79 0.07", "Se 3.27 -3.81 1.73", "Se 3.31 -3.73 -1.64", "Se -3.30 -3.75 1.58", "Se -4.84 -0.96 1.55", "W -3.31 -0.05 -0.24", "Se -1.61 -1.00 -1.75"]}, "run_times": ["relaxation with r²SCAN+rVV10 in our DFT code (3 atoms): 8 s on 8 vCPUs (AMD EPYC).", "starting structures, relaxed by the learned potential PET-MAD-S 1.6 (77 atoms): 71 s on 4 vCPUs (AMD EPYC).", "r²SCAN+rVV10 relaxations in our DFT code, with searches for lower electronic states, 31 runs (77 to 78 atoms): 154 to 1,614 s each on 16 vCPUs (AMD EPYC, Intel Xeon).", "a search for resting places and paths, by the learned potential PET-MAD-S 1.6 (78 atoms): 230 s on 8 vCPUs (AMD EPYC).", "r²SCAN+rVV10 climbing elastic band in our DFT code, with a search for lower electronic states at its top (78 atoms): 1,834 s on 16 vCPUs (Intel Xeon).", "single points in our DFT code, with searches for lower electronic states, by r²SCAN+rVV10, rev-vdW-DF2, RPBE, 5 runs (1 to 78 atoms): 26 to 1,617 s each on 16 vCPUs (AMD EPYC).", "HSE06+rVV10 single point in our DFT code, started from r²SCAN+rVV10's, with searches for lower electronic states, 4 runs (1 to 78 atoms): 22 to 124 s each on one H100.", "single points in our DFT code, with searches for lower electronic states, by r²SCAN+rVV10 (77 atoms): 906 s on 16 vCPUs (Intel Xeon).", "HSE06+rVV10 single point in our DFT code, started from r²SCAN+rVV10's, with searches for lower electronic states (77 atoms): 62 s on one H200.", "r²SCAN+rVV10 relaxation of the solid metal in our DFT code (2 atoms): 8 s on 8 vCPUs (AMD EPYC)."]}